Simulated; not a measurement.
{"molecule": "PH2Me", "what": "How methylphosphine ionises, takes up an electron and breaks into ions, in the gas", "formula": "CH5P", "ligands": {"Me": "methyl"}, "about": "Each species is calculated as one molecule in vacuum, in its lowest form found. Molecules are chosen to fill series, and some have never been made.", "series": ["The ions of MH2Me, in the gas", "The ions of PH2X, in the gas", "The ions of PHₙMe, in the gas", "The ions of PH₃₋ₙMeₙ, in the gas", "Ions by the loss of H from MH2Me, in the gas", "Ions by the loss of H from PH2X, in the gas", "Ions by the loss of H from PH₃₋ₙMeₙ, in the gas", "Ions by the loss of Me from MH2Me, in the gas", "Ions by the loss of X from PH2X, in the gas", "Ions by the loss of Me from PHₙMe, in the gas", "Ions by the loss of Me from PH₃₋ₙMeₙ, in the gas"], "method": {"program": "PySCF 2.15.1, with density fitting. Our own code converges most of its orbitals, by direct minimisation, moves the atoms, and does some of its sums in a faster order.", "structures": "Relaxed in ωB97X-D3(BJ) and def2-TZVP (def2-SVP on C and H past 12 atoms), with core potentials beyond Kr, and with diffuse s and p functions for an anion. Differences of its forces gave the harmonic vibrations. Hirshfeld's charges and spins rest on spherical, spin-restricted Hartree–Fock atoms in their ground configurations, with fractional fillings.", "search": "A neutral's shapes, conformers and spins were searched with the learned potential OrbMol-v2, and then with DFT. Each ion was relaxed in its likely spins, first in def2-SVP, from the neutral's structure, from forms that the potential proposed and, with up to 8 atoms, from stretched and bent ones. It's the lowest form that any start reached, even if its bonds changed. Other isomers weren't searched for, and may lie lower.", "energies": "Differences of single points on those structures, with all electrons and scalar relativity (X2C), in x2c-TZVPPall with diffuse s, p and d functions (on H, x2c-TZVPall with a diffuse s). Each electronic state is the lowest found in ωB97X-D3(BJ), and the other methods start from it. Open shells are unrestricted, and so is a singlet where that was found to lower it. The main method is ωB97M-V, whose VV10 term is added after convergence, and B2GP-PLYP is a double hybrid. Each species has the spin that is lowest in ωB97M-V, unless all three other functionals put another lower. PBE0, and r²SCAN more so, tend to spread a hole or an extra electron too widely, which makes such ions too stable. An anion counts only if it holds its electron, in ωB97M-V and at its own structure, since the energy of one that doesn't depends on the basis.", "CCSD(T)": "On BHandHLYP's determinant of the same state, in x2c-QZVPPall with diffuse s to f functions (on H, x2c-TZVPPall with diffuse s and p). The empty orbitals are cut to the natural ones with fillings over about 10⁻⁴, and MP2 adds the rest. The valence is correlated, with the outer core of groups 1 to 12 and the filled d shell of groups 13 and 14. It isn't extrapolated to a complete basis.", "shared_terms": "Every method's value includes the same spin–orbit shift, from two-component X2C with Boettger's screening, in a split-valence basis, with 30% exact and 70% non-collinear Slater exchange, whose spin part is scaled where a transition metal's spin would otherwise change. In tests that scaling itself lowered a state by up to 0.14 eV (2% of an ionisation energy), and which states had it isn't recorded. The shift can also miss much of a degenerate level's lowering, which matters most in small radicals of heavy metals. Adiabatic values and thresholds are for 0 K, with the same unscaled zero-point energies. Vertical ones have none. An affinity is positive where the anion lies below the neutral.", "neutrals_whose_search_was_refined_in_PBE0-D3(BJ)_in_dft": ["PH2Me", "PH2", "CH3"]}, "checks_against_measurements": ["On 58 measured vertical ionisation energies of main-group molecules (all closed-shell, and mostly halides, hydrides and organics), ωB97M-V is off by a mean of 0.14 eV (1.3%), which passes the limit of 3% that was set beforehand, as do its trends. Its mean signed error is -0.7%, and its largest is 0.64 eV. Its differences between related molecules are 8% off, and 123 of the 123 that are clearly not zero have the right sign. The other methods' mean errors are PBE0-D3(BJ) 2.6% on 58, r²SCAN-D4 3.9% on 58, B2GP-PLYP-D3(BJ) 1.5% on 58, CCSD(T) 0.8% on 57.", "On 34 measured adiabatic ionisation energies of main-group molecules (mostly small hydrides, halides and alkyls, and none of Ga, In, Sn or Zn), ωB97M-V is off by a mean of 0.16 eV (1.6%), which passes the limit of 3% that was set beforehand, as do its trends. It had no case like this one, so this counts as unchecked.", "On 16 measured thresholds of dissociative ionisation (of halomethanes, three hydrides and three carbonyls), ωB97M-V is off by a mean of 0.25 eV (2.1%), which passes the limit of 3% that was set beforehand, as do its trends. It had no case like this one, so this counts as unchecked.", "Vertical affinities and the other thresholds have no check of their own."], "check_of_the_search": "120 of these molecules, of up to 25 atoms, were drawn at random and calculated again from other starts, with twice the search. Of 63 main-group ones, 59 kept their ionisation energies and adiabatic affinity within 0.05 eV (about 0.5% of an ionisation energy), and in 1 a value changed by over 0.2 eV or only one search found the ion. Of 57 with a transition metal, 54 kept their ionisation energies and adiabatic affinity within 0.05 eV (about 0.5% of an ionisation energy), and in none a value changed by over 0.2 eV or only one search found the ion.", "check_in_a_second_code": "Psi4 1.11 repeated ωB97M-V's single points for 56 small molecules drawn at random, from its own first guess and with no search for the electronic state. Of 99 adiabatic ionisation energies and affinities, 88 agree within 0.02 eV (about 0.2% of an ionisation energy, or 1% of an affinity), and 9 differ by over 0.1 eV. In 8 of those Psi4's total energies are the higher, as they would be if it stopped in a higher state. The median difference is 0.3 meV. ", "ionisation": {"vertical_ionisation_energy": {"eV": {"ωB97M-V": 9.66, "PBE0-D3(BJ)": 9.53, "r²SCAN-D4": 9.46, "B2GP-PLYP-D3(BJ)": 9.57, "CCSD(T)": 9.7}, "agreement": "They agree on its sign, and span 0.24 eV (2% of ωB97M-V's).", "of_which_eV": {"spin–orbit": 0.0}}, "adiabatic_ionisation_energy": {"eV": {"ωB97M-V": 8.95, "PBE0-D3(BJ)": 8.8, "r²SCAN-D4": 8.74, "B2GP-PLYP-D3(BJ)": 8.82, "CCSD(T)": 8.97}, "agreement": "They agree on its sign, and span 0.23 eV (3% of ωB97M-V's).", "of_which_eV": {"zero-point": -0.02, "spin–orbit": 0.0}}, "the_ion's_relaxation_from_the_neutral's_structure_in_ωB97M-V_eV": -0.68, "the_orbital_that_is_emptied_in_ωB97M-V": {"percent_on": {"P 3p": 70, "P 3s": 14, "H 1s": 9, "C 2p": 5}, "rms_radius_Å": 1.5, "without_that_electron_it_is_a": "doublet"}}, "attachment": {"notes": ["At the neutral's structure, PH2Me⁻ isn't bound in these calculations, so no vertical affinity is given.", "No form of PH2Me⁻ was found that holds its electron and lies less than 1 eV above PH2Me, in ωB97X-D3(BJ) and without zero-point energy."]}, "breaking": {"a_threshold_is": "The least energy that an electron has to bring, for two parts at rest in their lowest forms. An ion can appear later than that, since no barrier or rate of breaking is calculated, and attachment happens only at the molecule's resonances, which aren't calculated either. A negative threshold means that the step gives out energy. To break a bond into neutrals or an ion pair, an electron usually has to excite the molecule first, which can take several eV more than the energy given. Only the breaks that are listed were calculated, and another, such as one within a ligand or the loss of H2 or HX, may need less.", "breaks": [{"parts": [{"species": "PHMe", "name": "hydrido(methyl)phosphorus", "spins": {"PHMe": "doublet", "PHMe⁺": "singlet", "PHMe⁻": "singlet"}, "in_ωB97M-V_eV": {"adiabatic ionisation energy": 8.55, "adiabatic electron affinity": 0.87}}, {"species": "H", "name": "hydrogen atom", "spins": {"H": "doublet", "H⁺": "singlet", "H⁻": "singlet"}, "in_ωB97M-V_eV": {"adiabatic ionisation energy": 13.45, "adiabatic electron affinity": 0.76}}], "thresholds": [{"bond dissociation energy at 0 K": "PH2Me → PHMe + H", "eV": {"ωB97M-V": 3.44, "PBE0-D3(BJ)": 3.29, "r²SCAN-D4": 3.28, "B2GP-PLYP-D3(BJ)": 3.33, "CCSD(T)": 3.42}, "agreement": "They agree on its sign, and span 0.16 eV (5% of ωB97M-V's).", "of_which_eV": {"zero-point": -0.29, "spin–orbit": 0.0}}, {"dissociative ionisation": "e⁻ + PH2Me → PHMe⁺ + H + 2 e⁻", "eV": {"ωB97M-V": 11.99, "PBE0-D3(BJ)": 12.08, "r²SCAN-D4": 12.17, "B2GP-PLYP-D3(BJ)": 12.02, "CCSD(T)": 12.12}, "agreement": "They agree on its sign, and span 0.18 eV (2% of ωB97M-V's).", "of_which_eV": {"zero-point": -0.32, "spin–orbit": 0.0}, "dissociation_energy_of_PH2Me⁺_into_these_in_ωB97M-V_eV": 3.03}, {"dissociative ionisation": "e⁻ + PH2Me → PHMe + H⁺ + 2 e⁻", "eV": {"ωB97M-V": 16.89, "PBE0-D3(BJ)": 16.92, "r²SCAN-D4": 16.88, "B2GP-PLYP-D3(BJ)": 16.91, "CCSD(T)": 17.02}, "agreement": "They agree on its sign, and span 0.14 eV (1% of ωB97M-V's).", "of_which_eV": {"zero-point": -0.29, "spin–orbit": 0.0}, "dissociation_energy_of_PH2Me⁺_into_these_in_ωB97M-V_eV": 7.94}, {"dissociative attachment": "e⁻ + PH2Me → PHMe⁻ + H", "eV": {"ωB97M-V": 2.58, "PBE0-D3(BJ)": 2.53, "r²SCAN-D4": 2.54, "B2GP-PLYP-D3(BJ)": 2.57, "CCSD(T)": 2.54}, "agreement": "They agree on its sign, and span 0.05 eV (2% of ωB97M-V's).", "of_which_eV": {"zero-point": -0.31, "spin–orbit": 0.0}}, {"dissociative attachment": "e⁻ + PH2Me → PHMe + H⁻", "eV": {"ωB97M-V": 2.68, "PBE0-D3(BJ)": 2.7, "r²SCAN-D4": 2.6, "B2GP-PLYP-D3(BJ)": 2.82, "CCSD(T)": 2.7}, "agreement": "They agree on its sign, and span 0.22 eV (8% of ωB97M-V's).", "of_which_eV": {"zero-point": -0.29, "spin–orbit": 0.0}}, {"ion pair": "e⁻ + PH2Me → PHMe⁺ + H⁻ + e⁻", "eV": {"ωB97M-V": 11.23, "PBE0-D3(BJ)": 11.5, "r²SCAN-D4": 11.49, "B2GP-PLYP-D3(BJ)": 11.51, "CCSD(T)": 11.4}, "agreement": "They agree on its sign, and span 0.28 eV (2% of ωB97M-V's).", "of_which_eV": {"zero-point": -0.32, "spin–orbit": 0.0}}]}, {"parts": [{"species": "PH2", "name": "phosphorus dihydride", "spins": {"PH2": "doublet", "PH2⁺": "singlet", "PH2⁻": "singlet"}, "in_ωB97M-V_eV": {"adiabatic ionisation energy": 9.68, "adiabatic electron affinity": 1.23}}, {"species": "CH3", "name": "methyl radical", "spins": {"CH3": "doublet", "CH3⁺": "singlet", "CH3⁻": "singlet"}, "in_ωB97M-V_eV": {"adiabatic ionisation energy": 9.74, "adiabatic electron affinity": 0.05}}], "thresholds": [{"bond dissociation energy at 0 K": "PH2Me → PH2 + CH3", "eV": {"ωB97M-V": 3.06, "PBE0-D3(BJ)": 2.96, "r²SCAN-D4": 2.75, "B2GP-PLYP-D3(BJ)": 2.92, "CCSD(T)": 2.98}, "agreement": "They agree on its sign, and span 0.31 eV (10% of ωB97M-V's).", "of_which_eV": {"zero-point": -0.31, "spin–orbit": 0.0}}, {"dissociative ionisation": "e⁻ + PH2Me → PH2⁺ + CH3 + 2 e⁻", "eV": {"ωB97M-V": 12.74, "PBE0-D3(BJ)": 12.95, "r²SCAN-D4": 12.91, "B2GP-PLYP-D3(BJ)": 12.71, "CCSD(T)": 12.77}, "agreement": "They agree on its sign, and span 0.24 eV (2% of ωB97M-V's).", "of_which_eV": {"zero-point": -0.31, "spin–orbit": 0.0}, "dissociation_energy_of_PH2Me⁺_into_these_in_ωB97M-V_eV": 3.79}, {"dissociative ionisation": "e⁻ + PH2Me → PH2 + CH3⁺ + 2 e⁻", "eV": {"ωB97M-V": 12.79, "PBE0-D3(BJ)": 12.95, "r²SCAN-D4": 12.9, "B2GP-PLYP-D3(BJ)": 12.69, "CCSD(T)": 12.79}, "agreement": "They agree on its sign, and span 0.26 eV (2% of ωB97M-V's).", "of_which_eV": {"zero-point": -0.27, "spin–orbit": 0.0}, "dissociation_energy_of_PH2Me⁺_into_these_in_ωB97M-V_eV": 3.84}, {"dissociative attachment": "e⁻ + PH2Me → PH2⁻ + CH3", "eV": {"ωB97M-V": 1.83, "PBE0-D3(BJ)": 1.82, "r²SCAN-D4": 1.62, "B2GP-PLYP-D3(BJ)": 1.81, "CCSD(T)": 1.76}, "agreement": "They agree on its sign, and span 0.21 eV (11% of ωB97M-V's).", "of_which_eV": {"zero-point": -0.33, "spin–orbit": 0.0}}, {"dissociative attachment": "e⁻ + PH2Me → PH2 + CH3⁻", "eV": {"ωB97M-V": 3.01, "PBE0-D3(BJ)": 3.03, "r²SCAN-D4": 2.88, "B2GP-PLYP-D3(BJ)": 2.97, "CCSD(T)": 2.92}, "agreement": "They agree on its sign, and span 0.15 eV (5% of ωB97M-V's).", "of_which_eV": {"zero-point": -0.34, "spin–orbit": 0.0}}, {"ion pair": "e⁻ + PH2Me → PH2⁻ + CH3⁺ + e⁻", "eV": {"ωB97M-V": 11.57, "PBE0-D3(BJ)": 11.81, "r²SCAN-D4": 11.77, "B2GP-PLYP-D3(BJ)": 11.59, "CCSD(T)": 11.57}, "agreement": "They agree on its sign, and span 0.24 eV (2% of ωB97M-V's).", "of_which_eV": {"zero-point": -0.29, "spin–orbit": 0.0}}]}], "notes": ["In ωB97M-V the lowest dissociative ionisation here is e⁻ + PH2Me → PHMe⁺ + H + 2 e⁻, at 11.99 eV. It's the lowest in the other methods too.", "In ωB97M-V the lowest dissociative attachment here is e⁻ + PH2Me → PH2⁻ + CH3, at 1.83 eV. It's the lowest in the other methods too."]}, "structures": [{"species": "PH2Me", "spin": "singlet", "in_ωB97X-D3(BJ)": {"parts": [{"part": "P", "count": 1, "Hirshfeld_charge_e": 0.04}, {"part": "H", "count": 2, "distances_Å": {"P–H": 1.416}, "Hirshfeld_charge_e": -0.01}, {"part": "Me", "count": 1, "distances_Å": {"P–C": 1.85}, "Hirshfeld_charge_e": -0.02}], "angles_degrees": {"C–P–H": [98], "H–P–H": [94]}, "zero_point_energy_eV": 1.498, "harmonic_wavenumbers_cm⁻¹": "235 703 706 753 1005 1047 1131 1342 1480 1486 2438 2443 3074 3153 3168", "atoms_Å": "P 0.000 0.000 0.000; H -0.869 -1.118 -0.022; H -0.847 0.786 -0.819; C -0.515 0.692 1.637; H -0.102 0.063 2.429; H -1.596 0.756 1.761; H -0.083 1.688 1.748"}}, {"species": "PH2Me⁺", "spin": "doublet", "⟨S²⟩_in_ωB97M-V": 0.75, "starts_relaxed": {"by the learned potential": 22, "by DFT": 7}, "in_ωB97X-D3(BJ)": {"parts": [{"part": "P", "count": 1, "Hirshfeld_charge_e": 0.55, "Hirshfeld_spin": 0.81}, {"part": "H", "count": 2, "distances_Å": {"P–H": 1.402}, "Hirshfeld_charge_e": 0.1, "Hirshfeld_spin": 0.04}, {"part": "Me", "count": 1, "distances_Å": {"P–C": 1.784}, "Hirshfeld_charge_e": 0.25, "Hirshfeld_spin": 0.11}], "angles_degrees": {"C–P–H": [114], "H–P–H": [110]}, "zero_point_energy_eV": 1.475, "harmonic_wavenumbers_cm⁻¹": "198 590 602 757 916 1002 1081 1336 1416 1436 2523 2565 3043 3144 3183", "atoms_Å": "P 0.000 0.000 0.000; H -0.612 -1.260 -0.054; H -0.607 0.857 -0.929; C 0.152 0.679 1.643; H 0.683 -0.028 2.283; H -0.862 0.842 2.032; H 0.686 1.630 1.598"}}], "run_times": ["ωB97X-D3(BJ) relaxations of a neutral species, with its vibrations, and its single points in four functionals and with spin–orbit coupling, and its ions at that structure, its Hartree–Fock orbitals and its dipole in small fields, in PySCF, 5 runs (1 to 7 atoms): 6 to 98 s each on 4 vCPUs (AMD EPYC).", "CCSD(T) in a quadruple-zeta basis, in PySCF, 14 runs (1 to 7 atoms): 4 to 48 s each on 4 vCPUs (AMD EPYC).", "search over the ions' shapes, conformers and spins, with the learned potential OrbMol-v2, 4 runs (3 to 7 atoms): 16 to 30 s each on 4 vCPUs (AMD EPYC).", "ωB97X-D3(BJ) relaxations of a cation, with its vibrations, and its single points in four functionals and with spin–orbit coupling, in PySCF, 5 runs (1 to 7 atoms): 4 to 128 s each on 4 vCPUs (AMD EPYC).", "ωB97X-D3(BJ) relaxations of an anion, in PySCF (7 atoms): 42 s on 4 vCPUs (Intel Xeon).", "search over shapes, conformers and spins, with the learned potential OrbMol-v2 (6 atoms): 14 s on 4 vCPUs (AMD EPYC).", "ωB97X-D3(BJ) relaxations of an anion, with its vibrations, and its single points in four functionals and with spin–orbit coupling, in PySCF, 4 runs (1 to 6 atoms): 4 to 74 s each on 4 vCPUs (AMD EPYC)."]}